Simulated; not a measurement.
{"formula": "Ag5GaAl", "space_group": "Cmcm", "property": "Bader charges", "method": {"name": "r²SCAN, with Bader's analysis of the density", "program": "our DFT code", "known_error": "In our tests on over 100 crystals, our DFT code's and VASP's mean charges of an element differed by 0.01 e in the median, and by about 0.3 e at most, in perchlorates, where our DFT code's match a calculation with all the electrons."}, "notes": ["Sites are numbered by element in the order of the structure's list, and are given only where an element's atoms differ by 0.05 e or more.", "A Bader charge is not an oxidation state: in a salt it's usually smaller, and in an alloy it also counts how the atoms share the space.", "Our own script averages the atoms' charges, and gives any maximum of the density on a bond between two like atoms of a non-metal or metalloid to those atoms.", "Electrons between the atoms, as in an electride, count as an atom's unless the density has a maximum there."], "structure": {"cell": {"a": 7.487, "b": 5.937, "c": 10.909}, "sites": [["Ag", "4c", 0, 0.053, 0.25], ["Ag", "16h", 0.1995, 0.3601, 0.1098], ["Ga", "4c", 0, 0.6313, 0.25], ["Al", "4a", 0, 0, 0]], "relaxed_in": "r²SCAN", "starting_structure": "a calculated one from the Alexandria database"}, "values": {"mean_charges_e": {"Ag": -0.31, "Ga": 0.31, "Al": 1.22}, "charges_of_unlike_sites_e": {"Ag1": -0.36, "Ag2": -0.29}, "mean_basin_volumes_Å3": {"Ag": 18.9, "Ga": 15.9, "Al": 10.7}}, "ground_state": {"method": "r²SCAN", "program": "our DFT code", "energy_above_hull_meV_per_atom": 57, "magnetic_order": "none"}, "run_times": {"this_property": ["Our DFT code, r²SCAN single point with Bader charges (14 atoms, 432 k-points): 12 s on 16 vCPUs (AMD EPYC)."]}}